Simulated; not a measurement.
{"formula": "CaLa3Fe", "space_group": "Pm-3m", "property": "plasma frequency and Fermi velocity", "method": {"name": "r²SCAN", "program": "The DFT code and BoltzTraP2 26.3.1", "known_error": "In our tests on 28 metals, its plasma frequencies missed the measured ones by 13% in the median and were mostly too high, most of all in the magnets Fe and FeSn, at 1.7 and 2.6 times the measured."}, "notes": ["BoltzTraP2 interpolated the bands from 364 irreducible k-points. The sums over the Fermi surface are at 300 K, without spin–orbit coupling. The plasma frequency is Drude's, unscreened. All electrons are taken to have one mean free path λ, which isn't calculated. Correlations that make electrons heavier are left out.", "These are the figures of the magnetic order that is given, and can change much with that order.", "The remaining notes are on the crystal's structure and ground state.", "r²SCAN puts the magnetic metals Cr, Fe and Co too low in energy beside many of their compounds, so one that has been made can seem unstable, most of all where that element is among its competing phases.", "r²SCAN can give a metal moments that are too large, or that the real one lacks, and can choose the wrong order."], "structure": {"cell": {"a": 5.58}, "sites": [["Ca", "1a", 0, 0, 0], ["La", "3c", 0, 0.5, 0.5], ["Fe", "1b", 0.5, 0.5, 0.5]], "relaxed_in": "r²SCAN", "starting_structure": "a calculated one from the Alexandria database"}, "values": {"plasma_frequency_eV": 2.23, "rms_fermi_velocity_1e5_m_per_s": 2.6, "resistivity_times_mean_free_path_1e-16_ohm_m2": 29.3}, "ground_state": {"method": "r²SCAN", "program": "dft", "energy_above_hull_meV_per_atom": 162, "magnetic_order": "antiferromagnetic"}, "notes_on_the_results": {"notes": ["On their own k-mesh, these sums have 0.98 states per eV and atom at the Fermi level."]}, "run_times": {"this_property": ["r²SCAN single point with band energies, 9 runs (10 atoms, 7×7×7 k-mesh, spin-polarised): from 14 s (bands at 16 k-points) to 53 s (bands at 320 k-points) on 16 vCPUs, summing to 5.3 min.", "BoltzTraP2, band interpolation and Boltzmann transport, 5 runs (10 atoms, 16 bands): from 5 s (16 irreducible k-points) to 9 s (364 irreducible k-points) on 4 vCPUs (AMD EPYC), summing to 31 s.", "Together these used 87 vCPU-minutes."]}}